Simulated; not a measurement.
{"formula": "FeCo", "space_group": "P4mm", "property": "magnetic ground state among collinear orders", "method": {"name": "r²SCAN", "program": "dft", "known_error": "On metals of V to Ni other than oxides and halides in our tests, it told rightly whether a magnet has a net moment or is an antiferromagnet in 82 of 96, made strong magnets' net moments 14% too large on average, and gave moments to 13 of 22 that have no magnetic order. Its competing phases and elements may have used any of our builds. Put on one zero, their energies agreed within 0.13 meV per atom in nine of ten, but about one magnetic run in fifty ended in another state."}, "notes": ["The moments are spins alone, and a site's is that within a sphere whose radius is about 0.4 of its atom's shortest bond.", "A label such as Fe1 counts that element's sites, in the structure's order.", "Moments that are too large can reverse the polarisation's sign, as they do in iron.", "r²SCAN puts the magnetic metals Cr, Fe and Co too low in energy beside many of their compounds, so one that has been made can seem unstable, most of all where that element is among its competing phases.", "In our tests r²SCAN made most magnetic metals' net moments too large, a few by over half. A weak moment can be several times too large, and even a large one may not be real."], "caution": "Some of these results are doubtful; see the notes after them.", "structure": {"cell": {"a": 2.827, "c": 11.419}, "sites": [["Fe", "1a", 0, 0, 0], ["Fe", "1a", 0, 0, 0.2486], ["Fe", "1a", 0, 0, 0.4986], ["Fe", "1b", 0.5, 0.5, 0.8674], ["Co", "1a", 0, 0, 0.7463], ["Co", "1b", 0.5, 0.5, 0.1236], ["Co", "1b", 0.5, 0.5, 0.3722], ["Co", "1b", 0.5, 0.5, 0.6204]], "relaxed_in": "r²SCAN", "starting_structure": "a calculated one from the Alexandria database"}, "values": {"magnetic_order": "ferromagnetic", "kind_of_order_is_decided_in_this_method": true, "net_moment_μB_per_formula_unit": 4.73, "magnetisation_T": 2.42, "site_moments_μB": {"Fe1": 2.98, "Fe2": 3.07, "Fe3": 3.04, "Fe4": 2.93, "Co1": 2.01, "Co2": 1.95, "Co3": 1.94, "Co4": 1.99}, "spin_polarisation_at_fermi_level_percent": -39, "list_of_orders": [{"order": "parallel spins", "energy_meV_per_magnetic_atom": 0}, {"order": "spins opposed in none of the Co1–Fe4 pairs at 2.43 Å, none of the Co2–Fe1 pairs at 2.45 Å, none of the Co2–Fe2 pairs at 2.46 Å, all of the Co1–Co4 pairs at 2.46 Å, none of the Co3–Fe3 pairs at 2.47 Å and none of the Fe1–Fe4 pairs at 2.51 Å", "energy_meV_per_magnetic_atom": 87}, {"order": "spins opposed in none of the Co1–Fe4 pairs at 2.43 Å, none of the Co2–Fe1 pairs at 2.45 Å, none of the Co2–Fe2 pairs at 2.46 Å, none of the Co1–Co4 pairs at 2.46 Å, all of the Co3–Fe3 pairs at 2.47 Å and none of the Fe1–Fe4 pairs at 2.51 Å", "energy_meV_per_magnetic_atom": 109}, {"order": "spins opposed in all of the Co1–Fe4 pairs at 2.43 Å, none of the Co2–Fe1 pairs at 2.45 Å, none of the Co2–Fe2 pairs at 2.46 Å, none of the Co1–Co4 pairs at 2.46 Å, none of the Co3–Fe3 pairs at 2.47 Å and none of the Fe1–Fe4 pairs at 2.51 Å", "energy_meV_per_magnetic_atom": 129}]}, "measured": ["Measured on FeCo (phase not stated): saturation magnetisation 2.4 T (Permendur, nominal 50% Co 50% Fe).", "Measured on FeCo (phase not stated): saturation magnetisation 2.45 T (293 K, Permendur, nominal 50% Co 50% Fe).", "Measured on FeCo (bcc, Im-3m): saturation magnetisation 2.45 T (300 K).", "Measured on FeCo (ordered CsCl type, Pm-3m): saturation moment per atom 2.5 μB (298 K, atomically ordered, approximate value).", "Measured on FeCo (CuZn type, Pm-3m): saturation moment per atom 2.35 μB (0 K, ordered state)."], "ground_state": {"method": "r²SCAN", "program": "dft", "energy_above_hull_meV_per_atom": 45}, "notes_on_the_results": {"notes": ["By their coarse meshes of k-points, the list's energies can be several meV off.", "The polarisation is averaged over about 0.1 eV, and is negative since it favours the minority spin.", "The crystal lies 45 meV per atom above another structure of this formula, a measured one (COD 9004229) in space group Pm-3m.", "This is the lowest state found from 50 collinear starts. The list's distances and energies, per Fe or Co atom, are from rougher runs with fewer k-points, on the structure relaxed from parallel spins. With the two compared states relaxed and with the full k-points, the best other state lies 82 meV per Fe or Co atom higher. The list leaves out further states, from +109 up."]}}